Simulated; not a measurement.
{"formula": "KNaPb2Cl6", "space_group": "R3", "property": "electric field gradients and quadrupole couplings", "method": {"name": "r²SCAN+rVV10", "program": "dft", "known_error": "In our tests on 74 crystals, 83 quadrupole couplings of various elements lay typically 10% from the measured ones, and within 25% four times in five, though small ones can be far off."}, "notes": ["The gradients are for atoms at rest. Vzz is the tensor's principal value of largest size. A coupling is the size of eQVzz/h, for the isotope's tabulated quadrupole moment Q (Stone, IAEA, INDC(NDS)-0833, 2021). A site's number counts its element's sites in the structure's order.", "Spin–orbit coupling is left out, which can move the gradients at and beside Pb. In our tests it moved some heavy elements' by next to nothing, and Bi's in Bi₂Se₃ by over half.", "We haven't compared a gradient at Pb1 and Pb2 with measurement, so the known error doesn't cover it.", "The remaining notes are on the crystal's structure and ground state.", "Without spin–orbit coupling, the gap in r²SCAN+rVV10 of a halide of Tl or Pb is typically about 10% too narrow.", "With spin–orbit coupling a gap in r²SCAN+rVV10 is usually too narrow, so it needn't be nearer the real one than the gap without."], "values": {"sites": {"K": {"Vzz_1e21_V_per_m2": 1.16, "asymmetry": 0.0, "isotope": "39K", "quadrupole_coupling_size_MHz": 1.7, "highest_NQR_line_MHz": 0.848}, "Na": {"Vzz_1e21_V_per_m2": 0.171, "asymmetry": 0.0, "isotope": "23Na", "quadrupole_coupling_size_MHz": 0.429, "highest_NQR_line_MHz": 0.215}, "Pb1": {"Vzz_1e21_V_per_m2": -0.129, "asymmetry": 0.0}, "Pb2": {"Vzz_1e21_V_per_m2": 2.09, "asymmetry": 0.0}, "Cl1": {"Vzz_1e21_V_per_m2": 5.64, "asymmetry": 0.58, "Vzz_axis": "at 82° to its shortest bond (to Na)", "isotope": "35Cl", "quadrupole_coupling_size_MHz": 11.1, "highest_NQR_line_MHz": 5.88}, "Cl2": {"Vzz_1e21_V_per_m2": 7.59, "asymmetry": 0.11, "Vzz_axis": "at 84° to its shortest bond (to Na)", "isotope": "35Cl", "quadrupole_coupling_size_MHz": 15.0, "highest_NQR_line_MHz": 7.51}}}, "structure": {"cell": {"a": 7.417, "c": 19.054}, "sites": [["K", "3a", 0, 0, 0], ["Na", "3a", 0, 0, 0.4883], ["Pb", "3a", 0, 0, 0.2836], ["Pb", "3a", 0, 0, 0.7908], ["Cl", "9b", -0.011, 0.3007, 0.8849], ["Cl", "9b", 0.037, 0.6374, 0.0529]], "relaxed_in": "r²SCAN+rVV10", "starting_structure": "a calculated one from the Alexandria database"}, "ground_state": {"method": "r²SCAN+rVV10", "program": "dft", "energy_above_hull_meV_per_atom": 61, "magnetic_order": "none"}, "notes_on_the_results": {"notes": ["By Löwdin's projections, Cl1's p orbital along the axis of Vzz holds 1.76 electrons, and the two across it 1.91 each on average; Cl2's p orbital along the axis of Vzz holds 1.74 electrons, and the two across it 1.92 each on average. These counts move charge from anions to cations, so they compare only between sites with like neighbours, and to about 0.03 electron. In our tests an imbalance of under 0.2 electron followed the gradient poorly."]}, "run_times": {"this_property": ["r²SCAN+rVV10 single point with electric field gradients (10 atoms, 5×5×5 k-mesh): 48 s on 4 vCPUs (Intel Xeon).", "r²SCAN+rVV10 single point (10 atoms, 5×5×5 k-mesh): 38 s on 4 vCPUs (Intel Xeon).", "Together these used 5.7 vCPU-minutes."]}}